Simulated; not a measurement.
{"formula": "RbAgNbBr6", "space_group": "P-31c", "property": "relaxed structure and formation energy", "method": {"name": "r²SCAN+rVV10", "program": "dft"}, "notes": ["A learned potential took the relaxation's first steps, and DFT finished it. No distortion of lower symmetry was looked for, except any that an order of spins or orbitals brings, so the crystal may be unstable against one.", "The hull is built from a list of measured and predicted phases of these elements, in the same method. Most of those were relaxed by a learned potential and then loosely by DFT, which in a few left the potential's cell as it was.", "In our tests the cohesive energies of 22 transition metals missed by 0.4 eV per atom on average, and a compound carries its elements' errors in proportion.", "Our list of phases has no other structure of this formula, so none was compared.", "Without a U, the gap in r²SCAN+rVV10 of a compound with moments on an open d shell can be several times too narrow.", "r²SCAN+rVV10 can choose the wrong magnetic order, or give one to a crystal that really has none."], "caution": "Some of these results are doubtful; see the notes after them.", "structure": {"cell": {"a": 7.238, "c": 13.557}, "sites": [["Rb", "2b", 0, 0, 0], ["Ag", "2c", "1/3", "2/3", 0.25], ["Nb", "2d", "2/3", "1/3", 0.25], ["Br", "12i", 0.027, 0.3979, 0.6382]], "relaxed_in": "r²SCAN+rVV10", "before_relaxation": {"source": "a calculated one from the Alexandria database", "space_group": "P-31c", "cell": {"a": 7.303, "c": 14.777}, "sites": [["Rb", "2b", 0, 0, 0], ["Ag", "2c", "1/3", "2/3", 0.25], ["Nb", "2d", "2/3", "1/3", 0.25], ["Br", "12i", 0.0311, 0.3894, 0.6481]]}}, "values": {"formation_energy_eV_per_atom": -1.077, "energy_above_hull_meV_per_atom": 80, "cohesive_energy_eV_per_atom": 3.26, "band_gap_eV": 0.41, "gap_is_direct": false, "least_direct_gap_eV": 0.43, "density_g_per_cm3": 4.13, "volume_Å3_per_atom": 34.17, "magnetic_order": "ferromagnetic", "kind_of_order_is_decided_in_this_method": false, "net_moment_μB_per_formula_unit": 1.0, "dimensions_of_bonding": 3, "is_polar": false, "nearest_neighbours_Å": {"Nb–Br": 2.58, "Ag–Br": 2.85, "Rb–Br": 3.36}, "neighbours": {"Rb": "6 Br at 3.36 Å [RbBr₆ octahedron]", "Ag": "6 Br at 2.85 Å [AgBr₆ octahedron, angles 75 to 99°]", "Nb": "6 Br at 2.58 Å [NbBr₆ octahedron, angles 84 to 99°]", "Br": "1 Nb at 2.58 Å, 1 Ag at 2.85 Å (Nb–Br–Ag 101°) and 1 Rb at 3.36 Å"}, "lowest_mixture_of_other_formulas": [{"formula": "Rb2NbBr6", "space_group": "I4/mmm", "share_of_atoms": 0.5, "formation_energy_eV_per_atom": -1.533, "structure_is_by_analogy": true}, {"formula": "NbBr4", "space_group": "C2/m", "share_of_atoms": 0.278, "formation_energy_eV_per_atom": -1.057, "structure_is_from": "the Materials Project"}, {"formula": "AgBr", "space_group": "Fm-3m", "share_of_atoms": 0.222, "formation_energy_eV_per_atom": -0.436, "structure_is_from": "the Materials Project"}], "energy_above_that_mixture_meV_per_atom": 80}, "notes_on_the_results": {"notes": ["Through its 6 Br, Ag shares edges with 3 Nb. Through its 6 Br, Nb shares edges with 3 Ag. That count leaves out Rb.", "The formation energy is relative to bcc Rb, fcc Ag, bcc Nb and solid Br₂.", "The magnetic order is undecided, since the lowest states are too close to rank with confidence.", "The band gap is indirect, from a point near k = (0.33, 0.25, 0.08) to a point near k = (0.46, 0.04, 0.33). At their nearest, the two edges' k-points lie 0.22 Å⁻¹ apart. Both edges of the gap belong to the majority spin. The least direct gap within one spin lies at a point near k = (0.37, 0.21, 0.17). Here k is in the reciprocal axes of the conventional cell."], "on_the_method": {"known_error": "On compounds with a large volume per atom in our tests, it missed measured formation enthalpies by 0.06 eV per atom and volumes by 1.7% on average. Its competing phases and elements may have used any of our builds. Put on one zero, their energies agreed within 0.13 meV per atom in nine of ten, but about one magnetic run in fifty ended in another state."}}, "run_times": {"relaxation_and_ground_state": ["The learned potential PET-MAD, first guess at the structure, which DFT may not use (18 atoms): 12 s on 4 vCPUs (AMD EPYC).", "r²SCAN+rVV10 single point, 16 runs (spin-polarised): from 9 s (18 atoms, 32 k-points, light settings) to 94 s (36 atoms, 16 k-points, light settings) on 16 vCPUs, summing to 7.7 min.", "r²SCAN+rVV10 single point (18 atoms, 32 k-points, light settings): 9 s on 4 vCPUs (Intel Xeon).", "r²SCAN+rVV10 relaxation, 4 runs (spin-polarised): from 18 s (18 atoms, 48 k-points, 2 steps) to 56 s (36 atoms, 16 k-points, 8 steps) on 16 vCPUs (Intel Xeon), summing to 2.4 min.", "r²SCAN+rVV10 single point with band energies, 2 runs (18 atoms, 100 k-points, spin-polarised): 22 s (bands at 36 k-points) and 32 s (bands at 38 k-points) on 16 vCPUs.", "Together these used 3.0 vCPU-hours."]}}